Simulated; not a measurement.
{"formula": "YFeNi", "space_group": "Imma", "property": "magnetic moments under pressure", "method": {"name": "r²SCAN, from cells of slightly less and more volume with the shape and atoms relaxed, at 0 K", "program": "dft", "known_error": "In our tests of r²SCAN on three strongly magnetic metals, the net moment's fall with pressure was within 12% of the measured one in two of them, but three times too small in YFe₂, and in 29 crystals whose d ln m/d ln V was 1 or more, another meta-GGA found no magnetic order in half, and typically differed by a factor of two in the rest."}, "notes": ["The remaining notes are on the crystal's structure and ground state.", "r²SCAN puts the magnetic metals Cr, Fe and Co too low in energy beside many of their compounds, so one that has been made can seem unstable, most of all where that element is among its competing phases.", "r²SCAN can give a metal moments that are too large, or that the real one lacks, and can choose the wrong order."], "values": {"log_moment_slope_with_log_volume": 0.92, "hydrostatic_bulk_modulus_GPa": 103}, "structure": {"cell": {"a": 4.973, "b": 5.295, "c": 7.33}, "sites": [["Y", "4e", 0, 0.25, 0.6219], ["Fe", "4c", 0.25, 0.25, 0.25], ["Ni", "4a", 0, 0, 0]], "relaxed_in": "r²SCAN", "starting_structure": "a calculated one from the Alexandria database"}, "ground_state": {"method": "r²SCAN", "program": "dft", "energy_above_hull_meV_per_atom": 99, "magnetic_order": "ferromagnetic"}, "notes_on_the_results": {"notes": ["With 2% less and more volume (steps of 0.02 in ln V), and the shape and atoms relaxed, in the same magnetic order, the pressure changes by +2.15 and −1.97 GPa, which is a bulk modulus of 103 GPa. Each 1% of volume changes a by 0.30%, b by 0.39% and c by 0.31%.", "The integral of the spin density's size, which is 1.39 μB per atom, changes by −1.86% when squeezed and by +1.83% when stretched, so d ln m/d ln V is 0.92. The net moment changes by −0.042 and +0.043 μB per formula unit."]}, "run_times": {"this_property": ["r²SCAN relaxation in a fixed cell, 6 runs (6 atoms, 10×10×10 k-mesh, spin-polarised): from 18 s (1 step) to 33 s (3 steps) on 16 vCPUs (Intel Xeon), summing to 2.7 min."]}}